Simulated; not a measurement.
{"formula": "Rh7PtGa4", "space_group": "P-1", "property": "electric field gradients and quadrupole couplings", "method": {"name": "r²SCAN", "program": "dft", "known_error": "These runs use's own PAW data, which differ from the ground state's."}, "notes": ["The gradients are for atoms at rest. Vzz is the tensor's principal value of largest size. A coupling is the size of eQVzz/h, for the isotope's tabulated quadrupole moment Q (Stone, IAEA, INDC(NDS)-0833, 2021). A site's number counts its element's sites in the structure's order.", "Spin–orbit coupling is left out, which can move the gradients at and beside Pt. In our tests it moved some heavy elements' by next to nothing, and Bi's in Bi₂Se₃ by over half.", "We haven't compared a gradient at Pt with measurement, so the known error doesn't cover it."], "caution": "Some of these results are doubtful; see the notes after them.", "structure": {"cell": {"a": 4.752, "b": 5.346, "c": 7.158, "alpha": 72.12, "beta": 76.55, "gamma": 89.39}, "sites": [["Rh", "1a", 0, 0, 0], ["Rh", "2i", 0.2026, 0.3764, 0.3641], ["Rh", "2i", 0.287, 0.9107, 0.6636], ["Rh", "2i", 0.4924, 0.7431, 0.0018], ["Pt", "1c", 0, 0.5, 0], ["Ga", "2i", 0.2166, 0.8954, 0.3173], ["Ga", "2i", 0.2907, 0.4034, 0.6859]], "relaxed_in": "r²SCAN", "starting_structure": "a calculated one from the Alexandria database"}, "values": {"sites": {"Rh1": {"Vzz_1e21_V_per_m2": -3.83, "asymmetry": 0.7}, "Rh2": {"Vzz_1e21_V_per_m2": -3.66, "asymmetry": 0.37}, "Rh3": {"Vzz_1e21_V_per_m2": -3.21, "asymmetry": 0.93}, "Rh4": {"Vzz_1e21_V_per_m2": -3.74, "asymmetry": 0.76}, "Pt": {"Vzz_1e21_V_per_m2": -4.81, "asymmetry": 0.61, "Vzz_axis": "at 69° to its shortest bond (to Ga)"}, "Ga1": {"Vzz_1e21_V_per_m2": 2.49, "asymmetry": 0.39, "isotope": "69Ga", "quadrupole_coupling_size_MHz": 10.3, "highest_NQR_line_MHz": 5.27}, "Ga2": {"Vzz_1e21_V_per_m2": -5.96, "asymmetry": 0.08, "isotope": "69Ga", "quadrupole_coupling_size_MHz": 24.7, "highest_NQR_line_MHz": 12.3}}}, "ground_state": {"method": "r²SCAN", "program": "dft", "energy_above_hull_meV_per_atom": 88, "magnetic_order": "none"}, "notes_on_the_results": {"notes": ["At Pt, a coarser mesh of k-points changes the gradient by 13%.", "By Löwdin's projections in the DFT code, Pt's d orbitals hold 8.90 electrons, and dxy + dx²−y² − (dxz + dyz)/2 − dz² is −0.01, with z along the axis of Vzz. These counts move charge from anions to cations, so they compare only between sites with like neighbours, and to about 0.03 electron. A positive imbalance makes Vzz more positive, but uneven p orbitals, which aren't counted, often outweigh it.", "The gradient at Pt is what is left of large parts that cancel.", "At Rh1, Rh2, Rh3, Rh4, Ga1 and Ga2, a coarser mesh of k-points may change the gradient by up to a quarter, or by 0.04 × 10²¹ V/m² where it is small.", "Where the asymmetry is near 1, Vzz's sign and axis say little."]}, "run_times": {"this_property": ["r²SCAN single point with electric field gradients (12 atoms, 1,260 k-points): 86 s on 16 vCPUs (Intel Xeon).", "r²SCAN single point with electric field gradients on a coarser k-mesh as a check (12 atoms, 630 k-points): 22 s on 16 vCPUs (Intel Xeon).", "r²SCAN single point (12 atoms, 630 k-points): 74 s on 16 vCPUs (Intel Xeon).", "Together these used 49 vCPU-minutes."]}}